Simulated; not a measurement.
{"formula": "C14H10O5", "space_group": "P-1", "property": "Bader charges", "method": {"name": "r²SCAN+rVV10, with Bader's analysis of the density", "program": "our DFT code", "known_error": "In our tests on over 100 crystals, our DFT code's and VASP's mean charges of an element differed by 0.01 e in the median, and by about 0.3 e at most, in perchlorates, where our DFT code's match a calculation with all the electrons."}, "notes": ["Sites are numbered by element in the order of the structure's list, and are given only where an element's atoms differ by 0.05 e or more.", "A Bader charge is not an oxidation state: in a salt it's usually smaller, and in an alloy it also counts how the atoms share the space.", "Our own script averages the atoms' charges, and gives any maximum of the density on a bond between two like atoms of a non-metal or metalloid to those atoms.", "The remaining notes are on the crystal's structure and ground state.", "In a crystal of molecules, the gap in r²SCAN+rVV10 was typically 35 to 45% narrower than by G₀W₀ in our tests."], "structure": {"cell": {"a": 7.082, "b": 8.616, "c": 8.872, "alpha": 97.63, "beta": 105.29, "gamma": 97.53}, "sites": [["C", "2i", 0.0083, 0.3037, 0.2141], ["C", "2i", 0.0358, 0.0408, 0.2695], ["C", "2i", 0.0379, 0.859, 0.835], ["C", "2i", 0.133, 0.3714, 0.37], ["C", "2i", 0.157, 0.102, 0.4232], ["C", "2i", 0.1858, 0.5395, 0.4234], ["C", "2i", 0.2058, 0.2653, 0.4698], ["C", "2i", 0.3212, 0.5913, 0.5825], ["C", "2i", 0.3895, 0.4774, 0.6719], ["C", "2i", 0.3891, 0.7529, 0.6474], ["C", "2i", 0.4084, 0.3193, 0.1161], ["C", "2i", 0.4707, 0.9269, 0.2063], ["C", "2i", 0.4775, 0.2027, 0.2027], ["C", "2i", 0.4744, 0.4782, 0.1782], ["H", "2i", 0.01, 0.4908, 0.8305], ["H", "2i", 0.05, 0.8199, 0.2895], ["H", "2i", 0.1291, 0.9102, 0.9539], ["H", "2i", 0.2118, 0.0251, 0.5053], ["H", "2i", 0.2996, 0.2807, 0.0009], ["H", "2i", 0.3348, 0.8389, 0.5762], ["H", "2i", 0.3713, 0.0702, 0.7816], ["H", "2i", 0.3849, 0.817, 0.1303], ["H", "2i", 0.4196, 0.5682, 0.1127], ["H", "2i", 0.4437, 0.9333, 0.3229], ["O", "2i", 0.0156, 0.1161, 0.7852], ["O", "2i", 0.0635, 0.6017, 0.887], ["O", "2i", 0.1207, 0.637, 0.3368], ["O", "2i", 0.3302, 0.3183, 0.6177], ["O", "2i", 0.4009, 0.0513, 0.1294]], "relaxed_in": "r²SCAN+rVV10", "starting_structure": "a measured one from the Crystallography Open Database"}, "values": {"mean_charges_e": {"C": 0.3, "H": 0.19, "O": -1.2}, "charges_of_unlike_sites_e": {"C1": 0.61, "C2": 0.58, "C3": 0.03, "C4": 0.0, "C5": 0.02, "C6": 0.9, "C7": 0.5, "C8": 0.01, "C9": 0.47, "C10": 0.0, "C11": -0.01, "C12": 0.46, "C13": 0.56, "C14": 0.02, "H1": 0.64, "H2": 0.64, "H3": 0.12, "H4": 0.06, "H5": 0.11, "H6": 0.06, "H7": 0.06, "H8": 0.06, "H9": 0.09, "H10": 0.02, "O1": -1.21, "O2": -1.2, "O3": -1.24, "O4": -1.19, "O5": -1.17}, "mean_basin_volumes_Å3": {"C": 8.9, "H": 5.2, "O": 15.7}}, "ground_state": {"method": "r²SCAN+rVV10", "program": "our DFT code", "energy_above_hull_meV_per_atom": 232, "magnetic_order": "none"}, "run_times": {"this_property": ["Our DFT code, r²SCAN+rVV10 single point with Bader charges (58 atoms, 96 k-points): 43 s on 16 vCPUs (Intel Xeon)."]}}